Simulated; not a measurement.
{"material": "amorphous Hf₀.₆Mg₀.₄O₁.₆ on 4H-SiC", "family": "amorphous insulators on GaN and silicon carbide", "design": {"channel": "4H-SiC", "host": "Hf", "guest": "Mg", "share": 0.4, "nitrogen": 0}, "what": "band alignment of amorphous Hf₀.₆Mg₀.₄O₁.₆ on 4H-SiC(0001)", "method": "The line-up is the mean of 10 stacks in r²SCAN, and the insulator's edges are the median of 6 vibrating cells in dielectric-dependent PBE0. All were quenched with the learned potential PET-MAD. The channel's edges are HSE06's, with spin–orbit coupling. The code is our DFT code, but for the channel's lattice and spin–orbit shift and the permittivity, which are VASP's. The interfaces are abrupt, with no interlayer. A stack has a gap if r²SCAN gives it over 0.3 eV at its one k-point. The others are averaged in, and the barriers are unsound if they are the majority. The optical permittivity is from r²SCAN in VASP.", "check_against_measurements": {"summary": "Barriers for holes were compared with 18 photoemission values from three groups, mostly of simple oxides on GaN. A change of insulator within one group's values was 0.63 eV off, against 1.03 eV for predicting no change, but among the metal oxides alone it was hardly better than predicting no change. Barriers for electrons failed the same check (1.6 eV off, no better than no change), and oxynitrides, the interface's own dipole and the other properties are unchecked.", "properties": {"barrier for holes": {"bar": "missed, with an error in a change of 0.63 eV, where 0.5 was allowed and predicting no change gives 1.03", "least_change_taken_as_resolved": "0.65 eV"}}, "failed": {"barrier for electrons": "an error in a change of 1.63 eV, against a bar of 0.50 and 1.60 for predicting no change"}}, "known_limit": "Against 12 measured cases on GaN and SiC, ten of this method's conduction edges were within about 0.8 eV, as often high as low. MgO's was about 3 eV too low, and that of an oxide of Al and Ti 1.5 eV too high. So a change in the barrier for electrons between insulators was no better than predicting none.", "caveats": ["By our own rule, a cell is partly crystallised if its cations' strongest Bragg peak is over half a perfect crystal's. Glassy ones have 0.15 to 0.4 of it, and some lie between.", "The hybrid's gaps of these glasses can miss those of real films by about 2 eV either way. Silica's is 9.9 eV against a measured 8.9 (Afanas'ev and Stesmans, 2000), and MgO's barriers on GaN are 2.3 eV for holes and 0.1 for electrons, against a measured 1.2 and 2.8 (Supardan and colleagues, 2019)."], "against_photoemission": "This very pair wasn't compared. In the check's HfO₂ on 4H-SiC, the insulator's conduction edge over the channel's valence edge is 0.23 eV above one group's measured value, and the barrier for holes is 0.57 eV above one group's measured value. This design may miss by another amount.", "percent_of_stacks_with_a_gap": 100.0, "channel_gap_ev": 3.137, "values": {"electron_barrier_ev": 0.804, "hole_barrier_ev": 2.297, "insulator_gap_ev": 6.239, "density_g_cm3": 7.271, "optical_permittivity": 3.674}, "standard_errors_of_sampling": {"electron_barrier_ev": 0.094, "hole_barrier_ev": 0.083, "insulator_gap_ev": 0.046, "density_g_cm3": 0.104, "optical_permittivity": 0.044}, "partly_crystallised_but_counted_with_the_rest": {"stacks": "0 of 10", "cells_of_the_glass": "0 of 6"}, "definitions": "The barrier for holes is the channel's valence edge less the insulator's, and that for electrons is the insulator's conduction edge less the channel's. By our own rule, the glass's valence edge passes over one filled level for every 20 anions, which in oxides usually puts it 0.2 to 0.7 eV under the highest, and with nitrogen can put it further. Its conduction edge passes over up to as many empty levels that are spread over fewer than ten atoms.", "run_times": ["r²SCAN and HSE06 on the channel's crystal in our DFT code (8 atoms): 8 s on 16 vCPUs (Intel Xeon).", "melt, quench and vibrations of the glass with PET-MAD, 6 runs (104 atoms): 1,534 to 2,556 s each on 4 vCPUs (AMD EPYC).", "r²SCAN relaxation of the glass in our DFT code, 6 runs (104 atoms): 89 to 651 s each on 16 vCPUs (AMD EPYC, Intel Xeon).", "levels of the glass in our DFT code, once with HSE06 and twice with dielectric-dependent PBE0, 6 runs (104 atoms): 507 to 1,567 s each on 16 vCPUs (AMD EPYC, Intel Xeon).", "melt and quench of the insulator on the channel with PET-MAD, 10 runs (284 atoms): 724 to 2,176 s each on 16 vCPUs (AMD EPYC, Intel Xeon).", "r²SCAN relaxation of the stack in our DFT code, 10 runs (380 atoms): 258 to 568 s each on 16 vCPUs (AMD EPYC, Intel Xeon)."]}